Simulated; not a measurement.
{"formula": "LiGeTaO5", "space_group": "P2_1/c", "property": "elastic stiffness", "method": {"name": "r²SCAN, from the stresses under strains of about 1% with the atoms relaxed, at 0 K", "program": "dft", "known_error": "In our tests of r²SCAN on semiconductors and insulators without moments, the bulk modulus was typically 6% from the measured one (167 crystals), and the shear modulus 4%, mostly too high (57)."}, "notes": ["The constants are the independent ones, in Voigt's notation, with x along a and y in the plane of a and b.", "The first three moduli are a polycrystal's, as Hill's means of Reuss's and Voigt's bounds, and they give the sound speeds and the Debye temperature. The hydrostatic bulk modulus is a single crystal's, in the limit of zero pressure. The minimum conductivity is Cahill's estimate of what vibrations alone would carry in the same solid fully disordered, at high temperature, and isn't the crystal's.", "An elastically stable crystal can still have unstable vibrations.", "The values leave out spin–orbit coupling.", "The remaining notes are on the crystal's structure and ground state.", "In a wide-gap oxide of Ti, V, Nb, Ta, Mo or W, the gap in r²SCAN is typically 0 to 15% below the measured edge of absorption, by our tests."], "structure": {"cell": {"a": 7.597, "b": 8.067, "c": 7.535, "beta": 119.61}, "sites": [["Li", "4e", 0.25, 0.0585, 0.4551], ["Ge", "4e", 0.2498, 0.1126, 0.0082], ["Ta", "4e", 0.2495, 0.7411, 0.2421], ["O", "4e", 0.0516, 0.2443, 0.3994], ["O", "4e", 0.2456, 0.511, 0.6959], ["O", "4e", 0.2515, 0.5129, 0.3204], ["O", "4e", 0.2512, 0.6809, 0.9993], ["O", "4e", 0.449, 0.2451, 0.6005]], "relaxed_in": "r²SCAN", "starting_structure": "a measured one from the Crystallography Open Database"}, "values": {"bulk_modulus_GPa": 116, "shear_modulus_GPa": 57.6, "young_modulus_GPa": 148, "poisson_ratio": 0.29, "elastically_stable": true, "elastic_constants_GPa": {"C11": 225, "C12": 49.6, "C13": 109, "C22": 171, "C23": 78.6, "C33": 198, "C44": 52.8, "C55": 96.5, "C66": 49.8, "C15": 55.1, "C25": -8.1, "C35": -17.4, "C46": 4.4}, "density_g_per_cm3": 5.63, "hydrostatic_bulk_modulus_GPa": 113, "bulk_modulus_bounds_GPa": [113, 119], "shear_modulus_bounds_GPa": [51.6, 63.6], "universal_anisotropy_index": 1.2, "bulk_over_shear_modulus": 2.01, "young_moduli_along_x_y_z_GPa": [121, 140, 110], "linear_compressibilities_along_x_y_z_per_TPa": [2.99, 4.17, 1.66], "longitudinal_sound_speed_km_per_s": 5.85, "transverse_sound_speed_km_per_s": 3.2, "mean_sound_speed_km_per_s": 3.57, "debye_temperature_K": 457, "minimum_lattice_thermal_conductivity_W_per_m_K": 1.3}, "ground_state": {"method": "r²SCAN", "program": "dft", "energy_above_hull_meV_per_atom": 5, "magnetic_order": "none"}, "run_times": {"this_property": ["r²SCAN relaxation in a fixed cell for the elastic constants, 9 runs (32 atoms, 48 k-points): from 13 s (2 steps) to 61 s (7 steps) on 16 vCPUs (AMD EPYC), summing to 4.7 min."]}}